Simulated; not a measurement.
{"formula": "Cu11Mg4O15", "space_group": "Pmm2", "property": "electric field gradients and quadrupole couplings", "method": {"name": "r²SCAN+U (U = 3 eV on Cu)", "program": "dft", "known_error": "In our tests on 74 crystals, none a known magnet or with a U, 83 quadrupole couplings lay typically 10% from the measured ones, but small ones can be far off, and in four salts with nearly degenerate d orbitals Fe's Mössbauer splittings were mostly 1.6 to 3 times too large."}, "notes": ["The gradients are for atoms at rest. Vzz is the tensor's principal value of largest size. A coupling is the size of eQVzz/h, for the isotope's tabulated quadrupole moment Q (Stone, IAEA, INDC(NDS)-0833, 2021). A site's number counts its element's sites in the structure's order.", "The gradients are those of the magnetic state, whose order, uneven filling of the orbitals or slight distortion can give a site a gradient or an asymmetry that the structure's symmetry forbids. Where it makes a site's atoms differ, the largest is given. An NQR line leaves out the hyperfine field of that order, which would split it.", "The remaining notes are on the crystal's structure and ground state.", "In our tests on ten oxides and oxychlorides of divalent Cu, the gap in r²SCAN with a U missed measured ones by 0.4 eV on average, and was from 1.0 too narrow to 0.4 too wide.", "r²SCAN+U can choose the wrong magnetic order, or give one to a crystal that really has none."], "caution": "Some of these results are doubtful; see the notes after them.", "values": {"sites": {"Cu1": {"Vzz_1e21_V_per_m2": 25.4, "asymmetry": 0.06, "Vzz_axis": "along a (towards a neighbouring O)", "isotope": "63Cu", "quadrupole_coupling_size_MHz": 135, "highest_NQR_line_MHz": 67.6}, "Cu2": {"Vzz_1e21_V_per_m2": 25.3, "asymmetry": 0.05, "Vzz_axis": "along a (towards a neighbouring O)", "isotope": "63Cu", "quadrupole_coupling_size_MHz": 134, "highest_NQR_line_MHz": 67.2}, "Cu3": {"Vzz_1e21_V_per_m2": -10.8, "asymmetry": 0.09, "Vzz_axis": "at 86° to its shortest bond (to O)", "isotope": "63Cu", "quadrupole_coupling_size_MHz": 57.7, "highest_NQR_line_MHz": 28.9}, "Cu4": {"Vzz_1e21_V_per_m2": -10.3, "asymmetry": 0.13, "Vzz_axis": "at 86° to its shortest bond (to O)", "isotope": "63Cu", "quadrupole_coupling_size_MHz": 54.8, "highest_NQR_line_MHz": 27.5}, "Cu5": {"Vzz_1e21_V_per_m2": -10.7, "asymmetry": 0.1, "Vzz_axis": "at 87° to its shortest bond (to O)", "isotope": "63Cu", "quadrupole_coupling_size_MHz": 56.7, "highest_NQR_line_MHz": 28.4}, "Cu6": {"Vzz_1e21_V_per_m2": -10.6, "asymmetry": 0.13, "Vzz_axis": "at 86° to its shortest bond (to O)", "isotope": "63Cu", "quadrupole_coupling_size_MHz": 56.3, "highest_NQR_line_MHz": 28.2}, "Cu7": {"Vzz_1e21_V_per_m2": -10.4, "asymmetry": 0.14, "Vzz_axis": "at 85° to its shortest bond (to O)", "isotope": "63Cu", "quadrupole_coupling_size_MHz": 55.3, "highest_NQR_line_MHz": 27.7}, "Cu8": {"Vzz_1e21_V_per_m2": -10.6, "asymmetry": 0.14, "Vzz_axis": "at 86° to its shortest bond (to O)", "isotope": "63Cu", "quadrupole_coupling_size_MHz": 56.3, "highest_NQR_line_MHz": 28.3}, "Cu9": {"Vzz_1e21_V_per_m2": -10.7, "asymmetry": 0.14, "Vzz_axis": "at 86° to its shortest bond (to O)", "isotope": "63Cu", "quadrupole_coupling_size_MHz": 56.7, "highest_NQR_line_MHz": 28.4}, "Cu10": {"Vzz_1e21_V_per_m2": -11.2, "asymmetry": 0.1, "Vzz_axis": "at 86° to its shortest bond (to O)", "isotope": "63Cu", "quadrupole_coupling_size_MHz": 59.8, "highest_NQR_line_MHz": 29.9}, "Cu11": {"Vzz_1e21_V_per_m2": -10.3, "asymmetry": 0.16, "Vzz_axis": "at 86° to its shortest bond (to O)", "isotope": "63Cu", "quadrupole_coupling_size_MHz": 54.8, "highest_NQR_line_MHz": 27.5}, "Cu12": {"Vzz_1e21_V_per_m2": -11.6, "asymmetry": 0.09, "Vzz_axis": "at 85° to its shortest bond (to O)", "isotope": "63Cu", "quadrupole_coupling_size_MHz": 61.4, "highest_NQR_line_MHz": 30.8}, "Mg1": {"Vzz_1e21_V_per_m2": -1.83, "asymmetry": 0.24, "isotope": "25Mg", "quadrupole_coupling_size_MHz": 8.82, "highest_NQR_line_MHz": 2.62}, "Mg2": {"Vzz_1e21_V_per_m2": -1.83, "asymmetry": 0.31, "isotope": "25Mg", "quadrupole_coupling_size_MHz": 8.79, "highest_NQR_line_MHz": 2.59}, "Mg3": {"Vzz_1e21_V_per_m2": -1.81, "asymmetry": 0.27, "isotope": "25Mg", "quadrupole_coupling_size_MHz": 8.69, "highest_NQR_line_MHz": 2.57}, "Mg4": {"Vzz_1e21_V_per_m2": -1.94, "asymmetry": 0.32, "isotope": "25Mg", "quadrupole_coupling_size_MHz": 9.34, "highest_NQR_line_MHz": 2.75}, "Mg5": {"Vzz_1e21_V_per_m2": -1.9, "asymmetry": 0.33, "isotope": "25Mg", "quadrupole_coupling_size_MHz": 9.14, "highest_NQR_line_MHz": 2.69}, "Mg6": {"Vzz_1e21_V_per_m2": -1.84, "asymmetry": 0.32, "isotope": "25Mg", "quadrupole_coupling_size_MHz": 8.86, "highest_NQR_line_MHz": 2.61}, "Mg7": {"Vzz_1e21_V_per_m2": -1.86, "asymmetry": 0.31, "isotope": "25Mg", "quadrupole_coupling_size_MHz": 8.93, "highest_NQR_line_MHz": 2.63}, "Mg8": {"Vzz_1e21_V_per_m2": -1.9, "asymmetry": 0.32, "isotope": "25Mg", "quadrupole_coupling_size_MHz": 9.15, "highest_NQR_line_MHz": 2.69}, "O1": {"Vzz_1e21_V_per_m2": -6.03, "asymmetry": 0.52, "isotope": "17O", "quadrupole_coupling_size_MHz": 3.73, "highest_NQR_line_MHz": 1.07}, "O2": {"Vzz_1e21_V_per_m2": -6.06, "asymmetry": 0.53, "isotope": "17O", "quadrupole_coupling_size_MHz": 3.75, "highest_NQR_line_MHz": 1.07}, "O3": {"Vzz_1e21_V_per_m2": -6.12, "asymmetry": 0.55, "isotope": "17O", "quadrupole_coupling_size_MHz": 3.79, "highest_NQR_line_MHz": 1.08}, "O4": {"Vzz_1e21_V_per_m2": -6.02, "asymmetry": 0.53, "isotope": "17O", "quadrupole_coupling_size_MHz": 3.73, "highest_NQR_line_MHz": 1.07}, "O5": {"Vzz_1e21_V_per_m2": -6.0, "asymmetry": 0.51, "isotope": "17O", "quadrupole_coupling_size_MHz": 3.72, "highest_NQR_line_MHz": 1.07}, "O6": {"Vzz_1e21_V_per_m2": 3.1, "asymmetry": 0.84, "isotope": "17O", "quadrupole_coupling_size_MHz": 1.92, "highest_NQR_line_MHz": 0.521}, "O7": {"Vzz_1e21_V_per_m2": -6.14, "asymmetry": 0.57, "isotope": "17O", "quadrupole_coupling_size_MHz": 3.8, "highest_NQR_line_MHz": 1.08}, "O8": {"Vzz_1e21_V_per_m2": -6.17, "asymmetry": 0.52, "isotope": "17O", "quadrupole_coupling_size_MHz": 3.82, "highest_NQR_line_MHz": 1.09}, "O9": {"Vzz_1e21_V_per_m2": -6.19, "asymmetry": 0.48, "isotope": "17O", "quadrupole_coupling_size_MHz": 3.83, "highest_NQR_line_MHz": 1.1}, "O10": {"Vzz_1e21_V_per_m2": 3.07, "asymmetry": 0.71, "isotope": "17O", "quadrupole_coupling_size_MHz": 1.9, "highest_NQR_line_MHz": 0.527}, "O11": {"Vzz_1e21_V_per_m2": 5.93, "asymmetry": 0.95, "isotope": "17O", "quadrupole_coupling_size_MHz": 3.67, "highest_NQR_line_MHz": 0.979}, "O12": {"Vzz_1e21_V_per_m2": 5.91, "asymmetry": 0.96, "isotope": "17O", "quadrupole_coupling_size_MHz": 3.66, "highest_NQR_line_MHz": 0.975}, "O13": {"Vzz_1e21_V_per_m2": 4.88, "asymmetry": 0.63, "isotope": "17O", "quadrupole_coupling_size_MHz": 3.02, "highest_NQR_line_MHz": 0.85}, "O14": {"Vzz_1e21_V_per_m2": -6.48, "asymmetry": 0.58, "isotope": "17O", "quadrupole_coupling_size_MHz": 4.01, "highest_NQR_line_MHz": 1.14}, "O15": {"Vzz_1e21_V_per_m2": -4.49, "asymmetry": 0.76, "isotope": "17O", "quadrupole_coupling_size_MHz": 2.78, "highest_NQR_line_MHz": 0.766}, "O16": {"Vzz_1e21_V_per_m2": -5.81, "asymmetry": 0.98, "isotope": "17O", "quadrupole_coupling_size_MHz": 3.6, "highest_NQR_line_MHz": 0.955}, "O17": {"Vzz_1e21_V_per_m2": -5.85, "asymmetry": 0.95, "isotope": "17O", "quadrupole_coupling_size_MHz": 3.62, "highest_NQR_line_MHz": 0.965}, "O18": {"Vzz_1e21_V_per_m2": 5.77, "asymmetry": 0.96, "isotope": "17O", "quadrupole_coupling_size_MHz": 3.57, "highest_NQR_line_MHz": 0.952}, "O19": {"Vzz_1e21_V_per_m2": 5.77, "asymmetry": 0.98, "isotope": "17O", "quadrupole_coupling_size_MHz": 3.57, "highest_NQR_line_MHz": 0.947}, "O20": {"Vzz_1e21_V_per_m2": 5.79, "asymmetry": 0.98, "isotope": "17O", "quadrupole_coupling_size_MHz": 3.59, "highest_NQR_line_MHz": 0.951}}}, "structure": {"cell": {"a": 3.981, "b": 9.377, "c": 15.952}, "sites": [["Cu", "1a", 0, 0, 0], ["Cu", "1a", 0, 0, 0.2008], ["Cu", "2g", 0, 0.3359, 0.4387], ["Cu", "2g", 0, 0.3375, 0.0383], ["Cu", "2g", 0, 0.3366, 0.2392], ["Cu", "2g", 0, 0.336, 0.6383], ["Cu", "2g", 0, 0.337, 0.8375], ["Cu", "2h", 0.5, 0.1637, 0.5086], ["Cu", "2h", 0.5, 0.1634, 0.708], ["Cu", "2h", 0.5, 0.1655, 0.1099], ["Cu", "2h", 0.5, 0.1649, 0.3101], ["Cu", "2h", 0.5, 0.1643, 0.9082], ["Mg", "1a", 0, 0, 0.4], ["Mg", "1a", 0, 0, 0.5993], ["Mg", "1a", 0, 0, 0.7989], ["Mg", "1d", 0.5, 0.5, 0.148], ["Mg", "1d", 0.5, 0.5, 0.348], ["Mg", "1d", 0.5, 0.5, 0.5474], ["Mg", "1d", 0.5, 0.5, 0.7467], ["Mg", "1d", 0.5, 0.5, 0.947], ["O", "1b", 0, 0.5, 0.1654], ["O", "1b", 0, 0.5, 0.3658], ["O", "1b", 0, 0.5, 0.5656], ["O", "1b", 0, 0.5, 0.7645], ["O", "1b", 0, 0.5, 0.9645], ["O", "1c", 0.5, 0, 0.1831], ["O", "1c", 0.5, 0, 0.3822], ["O", "1c", 0.5, 0, 0.5818], ["O", "1c", 0.5, 0, 0.7816], ["O", "1c", 0.5, 0, 0.9827], ["O", "2g", 0, 0.154, 0.4979], ["O", "2g", 0, 0.1537, 0.697], ["O", "2g", 0, 0.1582, 0.3014], ["O", "2g", 0, 0.1549, 0.8951], ["O", "2g", 0, 0.1584, 0.0989], ["O", "2h", 0.5, 0.346, 0.0497], ["O", "2h", 0.5, 0.3462, 0.8495], ["O", "2h", 0.5, 0.346, 0.2499], ["O", "2h", 0.5, 0.3461, 0.4501], ["O", "2h", 0.5, 0.346, 0.6496]], "relaxed_in": "r²SCAN+U (U = 3 eV on Cu)", "starting_structure": "a calculated one from the Materials Project"}, "ground_state": {"method": "r²SCAN+U", "program": "dft", "energy_above_hull_meV_per_atom": 34, "magnetic_order": "antiferromagnetic"}, "notes_on_the_results": {"notes": ["By Löwdin's projections, Cu1's d orbitals hold 9.28 electrons, and dxy + dx²−y² − (dxz + dyz)/2 − dz² is +0.68, with z along the axis of Vzz; Cu12's d orbitals hold 9.32 electrons, and dxy + dx²−y² − (dxz + dyz)/2 − dz² is −0.60, with z along the axis of Vzz; Cu2's d orbitals hold 9.28 electrons, and dxy + dx²−y² − (dxz + dyz)/2 − dz² is +0.68, with z along the axis of Vzz. These counts move charge from anions to cations, so they compare only between sites with like neighbours, and to about 0.03 electron. A positive imbalance makes Vzz more positive, but uneven p orbitals, which aren't counted, often outweigh it.", "Where the asymmetry is near 1, Vzz's sign and axis say little.", "The remaining notes are on the crystal's structure and ground state.", "The electrons with a U may settle in several states, and this is the lowest that a search found in this cell."]}, "run_times": {"this_property": ["r²SCAN+U single point with electric field gradients (120 atoms, 36 k-points, spin-polarised): 13 min on 32 vCPUs (Intel Xeon).", "r²SCAN+U single point (120 atoms, 36 k-points, spin-polarised): 13 min on 32 vCPUs (Intel Xeon).", "Together these used 14 vCPU-hours."]}}